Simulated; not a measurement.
{"material": "amorphous Sb₂₃Te₃₉Se₃₈", "nominal_atomic_percent": {"Sb": 23.0, "Se": 38.0, "Te": 39.0}, "how_its_cells_were_made": "A learned potential (a NEP) cooled 6 melts of about 100 atoms (starting temperature 1200 K) at 0.7 to 2.1 K/ps, under 0.3 GPa, and another, PET-MAD, annealed them. VASP, in r²SCAN+rVV10 without spin, then relaxed each glass's atoms and volume at 0 K. The melts were cooled under a load, which was chosen to bring six trial glasses near their measured densities. So fast a quench leaves more disorder than a real glass has, and the composition may really crystallise or unmix.", "cell": "Number 3 of 6. One cell's values scatter about the glass's.", "atoms_in_the_cell": {"Sb": 22, "Se": 37, "Te": 38}, "structure": {"method": "A learned potential's quench, last relaxed in r²SCAN+rVV10 by our DFT code.", "cubic_cell_side_angstrom": 14.695, "positions_angstrom": {"Sb": [[11.69, 12.43, 7.78], [3.67, 2.46, 6.88], [4.78, 14.35, 13.32], [11.06, 0.76, 14.42], [7.16, 5.48, 3.58], [8.78, 6.73, 11.23], [8.82, 7.35, 0.42], [3.03, 11.29, 7.97], [6.2, 13.63, 2.69], [8.52, 13.76, 6.49], [11.25, 1.78, 6.43], [11.24, 4.42, 13.34], [2.39, 0.35, 10.27], [13.97, 12.15, 11.53], [6.94, 9.7, 2.86], [10.35, 8.18, 4.0], [1.78, 5.61, 3.14], [2.54, 10.58, 12.11], [14.25, 2.8, 2.13], [0.04, 3.15, 6.22], [13.34, 12.87, 1.64], [13.58, 1.88, 11.59]], "Se": [[11.34, 3.06, 0.99], [3.58, 8.84, 8.78], [2.97, 0.06, 7.67], [8.63, 4.61, 13.48], [5.2, 12.22, 0.73], [11.04, 2.27, 11.55], [12.88, 2.93, 8.09], [1.45, 12.78, 12.99], [6.27, 6.99, 1.66], [14.3, 5.44, 1.75], [9.94, 6.05, 2.45], [9.27, 9.7, 1.56], [9.45, 5.64, 7.14], [11.17, 14.16, 2.0], [12.78, 3.22, 4.51], [0.54, 10.18, 10.44], [3.74, 12.47, 10.11], [6.47, 13.53, 8.08], [4.39, 6.95, 6.07], [12.43, 14.29, 5.5], [4.55, 1.36, 11.27], [5.66, 2.55, 8.49], [9.49, 11.38, 6.71], [11.54, 10.83, 9.97], [1.85, 3.02, 3.51], [3.93, 1.26, 0.63], [14.2, 4.15, 12.89], [10.19, 14.57, 8.44], [12.52, 11.16, 3.44], [7.93, 8.38, 4.93], [11.27, 6.59, 6.01], [14.6, 5.9, 5.47], [13.58, 0.31, 13.77], [13.55, 9.3, 2.44], [14.61, 6.56, 8.98], [7.94, 12.12, 3.76], [4.61, 5.14, 4.58]], "Te": [[4.2, 9.23, 4.79], [5.48, 1.13, 5.01], [1.04, 8.85, 14.03], [10.62, 12.62, 12.72], [8.18, 7.55, 8.43], [3.24, 4.91, 10.69], [12.22, 8.25, 12.1], [2.6, 13.33, 1.7], [5.78, 9.21, 10.06], [5.59, 11.49, 6.69], [11.81, 7.18, 14.62], [6.28, 5.14, 8.41], [13.7, 9.86, 6.57], [5.43, 7.5, 12.2], [11.43, 5.88, 10.58], [13.93, 14.15, 9.17], [2.81, 5.07, 0.17], [11.7, 8.9, 8.17], [1.17, 9.27, 3.69], [6.91, 12.29, 11.31], [5.5, 9.77, 14.0], [7.54, 4.28, 10.83], [1.03, 7.69, 6.89], [9.2, 2.17, 3.75], [8.35, 14.67, 11.36], [1.35, 2.76, 14.15], [1.53, 3.17, 9.43], [5.12, 3.55, 14.36], [2.86, 8.92, 1.38], [7.62, 2.59, 6.02], [12.55, 10.86, 13.79], [3.88, 12.76, 4.2], [0.47, 14.5, 3.21], [0.17, 14.49, 6.51], [8.29, 11.04, 13.42], [7.33, 0.84, 13.83], [1.28, 6.85, 11.08], [7.1, 3.08, 2.03]]}}, "density": {"method": "The volume that VASP's r²SCAN+rVV10 gave after the learned potential's quench.", "known_error": "It was about 4% under the measured density in 32 chalcogenide glasses and films.", "g_per_cm3": 5.47}, "thermal_conductivity": {"method": "Calculated by the harmonic theory of Allen and Feldman, in r²SCAN+rVV10 without spin, by our plane-wave PAW DFT code. That relaxed the cell's atoms again at its volume, to 0.003 eV/Å, and found its force constants by perturbation theory, at 300 eV and Γ. They were interpolated to 4×4×4 wavevectors. The long-ranged forces of the Born charges are left out in this cell, where the filled and empty levels at that k-point, which may be a defect's, lie within 0.5 eV, and the levels there are smeared by 0.05 eV. A mode's diffusivity sums its couplings to the others by the heat flux, and we gave that sum's delta function a Gaussian's standard deviation of 0.3 meV, which is four spacings of the lower half of the modes. The modes have Bose–Einstein statistics, and the structure is frozen at every temperature. Anharmonicity, the long free paths of sound waves, any electrons' heat and a film's interfaces are left out.", "known_error": "It usually reads low, and it failed its check on changes. For about 35 chalcogenide glasses and films at room temperature, it gave a median of about 0.75 of the measured value, and 0.6 to 1.15 for eight in ten. Most bulk selenides read about 0.7, as did Ge₂Sb₂Te₅, the best-measured film, while one laboratory's films and two Te-rich glasses mostly read high. It followed the changes among bulk Ge–Ga–Se glasses, but among like tellurides it did worse than assuming none. Other temperatures are unchecked, and many such glasses soften or crystallise below 600 K.", "at_300_k_w_per_m_k": 0.153, "along_x_y_and_z_at_300_k_w_per_m_k": [0.16, 0.146, 0.154], "by_temperature_w_per_m_k": {"100 K": 0.143, "150 K": 0.149, "200 K": 0.151, "250 K": 0.152, "300 K": 0.153, "400 K": 0.154, "500 K": 0.154, "600 K": 0.154}}, "notes_on_the_results": {"remarks": ["1 of the 6 melts showed Bragg peaks at first, and ended amorphous only when cooled again, faster."]}, "run_times": ["r²SCAN+rVV10 relaxation, perturbation theory and Allen–Feldman sums in our DFT code (97 atoms): 1,090 s on 16 vCPUs (AMD EPYC)."]}